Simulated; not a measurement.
{"formula": "CuNi2Co3S8", "space_group": "R3m", "property": "orbital make-up of the electronic states", "method": {"name": "r²SCAN, with Löwdin's projections of the states", "program": "our DFT code", "known_error": "In our tests on 61 crystals, our DFT code and VASP agreed within 0.05 eV on a centre and 1 point on a share nine times in ten, but another choice of orbitals often changes a share by 10 to 60% of itself, and typically moves a centre by 0.1 eV, or by 0.3 for an early metal's d and 0.7 for a metal's p."}, "notes": ["Our DFT code projects the states on free atoms' orbitals, made orthogonal by Löwdin's method, and our own script averages over energy, so counts and shares are approximate.", "A shell's centre is the mean energy of the middle 80% of its filled states, over all its element's atoms, and its marks are the means around their 10% and 90% points. Its count includes its share of the bonds, so a formally empty shell has one too.", "Energies are from the Fermi level, and states are counted down to −12 eV, or −17 for S 3p. A shell may have gaps between its marks, so its centre is a mean and needn't be a level. Weight in a distant band can pull a mark far out, and the centre too.", "Densities of states are of both spins, and are converged to about 5%, except beside narrow peaks and in dips. Those at the Fermi level are averaged over about 0.1 eV, so beside a steep edge they take in its tail.", "The rest of the states lies in shells that aren't named, such as most elements' outer s, or in no orbital, as between the atoms. Most metals' empty p shells aren't projected on, so their neighbours' counts and shares take in part of that weight.", "The remaining notes are on the crystal's structure and ground state.", "Without a U, r²SCAN can turn an insulating sulfide or selenide with moments into a metal, as r²SCAN did GaV₄S₈ in our tests, though most such metals had no gap in HSE06 either."], "caution": "The crystal's structure or ground state is in some doubt; see the notes after the results.", "values": {"filled_shells": {"Cu 3d": {"electrons_per_atom": 9.6, "centre_eV": -2.98, "lower_mark_eV": -4.8, "upper_mark_eV": -1.6}, "Ni 3d": {"electrons_per_atom": 8.6, "centre_eV": -2.46, "lower_mark_eV": -4.7, "upper_mark_eV": -0.8}, "Co 3d": {"electrons_per_atom": 7.7, "centre_eV": -2.04, "lower_mark_eV": -4.6, "upper_mark_eV": -0.8}, "S 3p": {"electrons_per_atom": 4.5, "centre_eV": -4.28, "lower_mark_eV": -6.6, "upper_mark_eV": -1.3}}, "states_at_the_fermi_level_per_eV_per_atom": 0.49, "mean_states_per_eV_per_atom_in_ranges_from_the_fermi_level": {"−1.5 to 0 eV": 0.94, "−0.3 to 0 eV": 0.53, "0 to 0.3 eV": 0.36, "0 to 1.5 eV": 0.41}, "shares_at_the_fermi_level_percent": {"S 3p": 45, "Co 3d": 23, "Ni 3d": 23, "Cu 3d": 4, "the rest": 5}, "states_at_the_fermi_level_per_eV_per_atom_of_its_element": {"Cu 3d": 0.28, "Ni 3d": 0.79, "Co 3d": 0.53, "S 3p": 0.39}}, "structure": {"cell": {"a": 6.622, "c": 16.33}, "sites": [["Cu", "3a", 0, 0, 0], ["Ni", "3a", 0, 0, 0.2512], ["Ni", "3a", 0, 0, 0.6256], ["Co", "9b", 0.1669, 0.8331, 0.4591], ["S", "3a", 0, 0, 0.3856], ["S", "3a", 0, 0, 0.8638], ["S", "9b", 0.1515, 0.8485, 0.7143], ["S", "9b", 0.178, 0.822, 0.205]], "relaxed_in": "r²SCAN", "starting_structure": "a calculated one from the Alexandria database"}, "ground_state": {"method": "r²SCAN", "program": "our DFT code", "energy_above_hull_meV_per_atom": 4, "magnetic_order": "antiferromagnetic", "kind_of_order_is_decided_in_this_method": false}, "notes_on_the_results": {"notes": ["Within 1.5 eV of the Fermi level the density of states, per eV and atom and averaged over about 0.1 eV, is highest (1.66) at −1.40 eV. It stays above half of that from −2.83 to −0.78 eV, which reaches beyond those 1.5 eV. Within 1.5 eV of the Fermi level it is lowest (0.24) at +0.75 eV.", "The remaining notes are on the crystal's structure and ground state.", "The magnetic order is undecided, since the lowest states are too close to rank with confidence. DFT often gives a metal weak moments that the real one lacks, so this one's may not be real."]}, "run_times": {"this_property": ["Our DFT code, r²SCAN single point with density of states, 2 runs (28 atoms, 12×12×12 k-mesh for the density of states, spin-polarised): 5.1 min (7×7×7 k-mesh) and 9.3 min (10×10×10 k-mesh) on 16 vCPUs (AMD EPYC)."]}}